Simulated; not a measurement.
{"formula": "EuBe2P2", "space_group": "P-3m1", "property": "optical response and colour of a metal", "method": {"name": "r²SCAN", "program": "dft", "known_error": "In our tests on 21 metals, its reflectance near 633 nm missed the measured one by 4 percentage points in the median, but by 19 to 28 in copper, TiN and AuAl₂, and in an earlier test by 38 in VN."}, "notes": ["The spectrum is that of independent particles, without local fields or spin–orbit coupling. The free electrons' damping isn't calculated, but taken as 0.1 eV. The transitions between bands are smeared by 0.1 eV, and their lifetimes, which would smooth peaks and dips, are left out.", "A reflectance is a flat surface's at normal incidence, and the colour is that of its mirror reflection in daylight. They and ε are means over polarisations. The film is free-standing and has that mean ε, and the sunlight is AM1.5G. The sphere is far smaller than the wavelength, and a value for a range is a mean over photon energy. The dip is the lowest clear local minimum from 390 to 750 nm, and its place is only rough.", "These are the figures of the magnetic order that is given, and can change much with that order. The plasma energy and colour can be far off if the moments are false. r²SCAN misplaces the f levels of Eu, so the transitions from or to them are unreliable.", "The lowest plasmon is taken as the first energy at which ε₁ rises through zero with an ε₂ under 2, or under 5 if that zero is sharp. The strongest peak of energy loss can lie far higher. Over 8 eV ε₁ often grazes zero, so the plasmon can be many eV wide, and another zero could have counted. Its energy hasn't been tested against measurement.", "The remaining notes are on the crystal's structure and ground state.", "r²SCAN can make the volume of a compound of divalent Eu 5% too small.", "r²SCAN can choose the wrong magnetic order in a metal."], "caution": "The crystal's structure or ground state is in some doubt; see the notes after the results.", "values": {"unscreened_plasma_energy_of_free_electrons_eV": 1.61, "least_unscreened_plasma_energy_over_polarisations_eV": 0.86, "polarisation_of_plasmon_and_onset": "across c", "lowest_plasmon_eV": 16.23, "interband_onset_eV": null, "reflectance_percent": {"450 nm": 31, "550 nm": 35, "633 nm": 30, "650 nm": 29}, "permittivity_at_633_nm": {"ε1": 12, "ε2": 2.2}, "dip_in_reflectance": {"wavelength_nm": 410, "reflectance_percent": 30}, "interband_ε2": {"0.5 eV": 15, "0.75 eV": 9.0, "1 eV": 5.2, "1.25 eV": 3.4, "1.5 eV": 2.7, "2 eV": 2.6, "3 eV": 5.9, "5 eV": 10}, "colour_CIELAB": {"L*": 65, "a*": -5, "b*": 4, "C*": 6}, "sunlight_absorbed_by_an_opaque_piece_percent": 70, "daylight_through_a_10_nm_film_percent": 47, "width_of_hyperbolic_range_eV": 0.0, "absorption_of_a_small_sphere_in_water_um2_per_um3": {"400 to 700 nm": 6.9, "700 to 1350 nm": 4.8}, "mean_interband_ε2_from_800_to_2500_nm": 6.4}, "structure": {"cell": {"a": 3.778, "c": 6.729}, "sites": [["Eu", "1a", 0, 0, 0], ["Be", "2d", "1/3", "2/3", 0.3775], ["P", "2d", "1/3", "2/3", 0.7098]], "relaxed_in": "r²SCAN", "starting_structure": "a calculated one, made by putting other elements into a structure from the Materials Project or the Crystallography Open Database and relaxing it with the learned potential PET-OMat"}, "ground_state": {"method": "r²SCAN", "program": "dft", "energy_above_hull_meV_per_atom": 0, "magnetic_order": "ferromagnetic"}, "notes_on_the_results": {"notes": ["The free electrons' plasma energy is 1.61 eV (1.9 across c and 0.9 along c). The plasmon is given for light polarised across c, where the crystal conducts best. That polarisation's ε₁ first rises through zero at 0.83 eV, but with an ε₂ of 8.4 that is too damped to count as a plasmon. The lowest zero that is sharp, or has little loss, is the plasmon at 16.23 eV.", "Up to 8 eV, the mean ε₂ of the transitions between bands has local peaks of 8.1 at 2.5 eV and 14 at 6.4 eV. For light polarised across c, the ε₂ of the transitions between bands is already over 1 at 0.3 eV, the lowest energy that is looked at, so no onset is given. A clear window, in which it stays under 1 just above the plasmon, is looked for only where the plasmon lies under 5 eV.", "At 633 nm, depending on the polarisation, it reflects 27% across c and 37% along c, a contrast of 9 points by the unrounded values.", "Between 0.5 and 5 eV, a small sphere of it in water absorbs with its most prominent peak at 0.92 eV, where its cross-section for each volume is 7.6 μm² per μm³ and ε is 1.3 + 6.9i for the polarisation that absorbs most. By 5 eV that cross-section has risen further, to 29. The sphere's plasmon needs ε₁ near −3.5 and a small ε₂.", "From 0.3 eV, the lowest energy that is looked at, to 0.82 eV, ε₁ is negative for one polarisation and positive for another, and that is the widest of several such stretches. But to count as hyperbolic it has to be larger in size than ε₂ in both, and no such range is 0.05 eV wide. Within that stretch it comes nearest at 0.30 eV, where ε is −17 + 35i across c and 11 + 13i along c.", "The remaining notes are on the crystal's structure and ground state.", "r²SCAN puts europium's filled 4f states too high, which often closes a gap, and then makes its magnetic order unreliable. In that functional the crystal's electrons nearly fill whole bands, so the real one may well be a semiconductor."]}, "run_times": {"this_property": ["r²SCAN single point with independent-particle optics (5 atoms, 1,352 k-points, 58 bands, k·p interpolation between the k-points, spin-polarised): 72 s on 4 vCPUs (Intel Xeon)."]}}